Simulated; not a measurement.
{"formula": "TlRh(CO3)2", "space_group": "R-3", "property": "band gap", "method": {"name": "HSE06, without phonons or spin–orbit coupling, but for the values that name the coupling", "program": "dft", "known_error": "In our tests on 13 compounds of Ru, Rh or Os without moments, to which it gave under 2.3 eV, HSE06's gap was always wider than the measured one, by 0.35 eV on average."}, "notes": ["If this gap lies between the filled and the empty d levels of Rh, excitations within that shell can absorb light far below it.", "The change that spin–orbit coupling makes to the gap is from HSE06 made self-consistent with it.", "Coordinates of k are in the reciprocal axes of the conventional cell."], "values": {"band_gap_eV": 3.58, "gap_type": "indirect, but nearly direct", "valence_top_at": "zone-boundary point k = (0, 0.5, 1)", "conduction_bottom_at": "zone-boundary point k = (0.5, 0, 0.5)", "least_direct_gap_eV": 3.6, "least_direct_gap_at": "zone-boundary point k = (0, 0.5, 1)", "band_gap_with_spin_orbit_eV": 3.58, "gap_type_with_spin_orbit": "indirect", "least_direct_gap_with_spin_orbit_eV": 3.61}, "structure": {"cell": {"a": 4.753, "c": 19.753}, "sites": [["Tl", "3a", 0, 0, 0], ["Rh", "3b", 0, 0, 0.5], ["C", "6c", 0, 0, 0.2227], ["O", "18f", 0.0232, 0.2812, 0.225]], "relaxed_in": "r²SCAN", "starting_structure": "a calculated one from the Alexandria database"}, "ground_state": {"method": "r²SCAN", "program": "dft", "energy_above_hull_meV_per_atom": 0, "band_gap_eV": 2.17, "band_gap_with_spin_orbit_eV": 2.16, "magnetic_order": "none"}, "run_times": {"this_property": ["HSE06 single point with band energies, 2 runs (10 atoms): 11 s (81 k-points, bands at 3 k-points) and 12 s (32 k-points, bands at 1 k-point) on 16 vCPUs.", "HSE06+SOC single point with band energies (10 atoms, 32 k-points, bands at 1 k-point): 52 s on 16 vCPUs (Intel Xeon).", "Together these used 20 vCPU-minutes."]}}